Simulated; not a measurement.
{"formula": "Sr6SnO8", "space_group": "Fm-3m", "property": "orbital make-up of the electronic states", "method": {"name": "r²SCAN, with Löwdin's projections of the states", "program": "our DFT code", "known_error": "In our tests on 61 crystals, our DFT code and VASP agreed within 0.05 eV on a centre and 1 point on a share nine times in ten, but another choice of orbitals often changes a share by 10 to 60% of itself, and typically moves a centre by 0.1 eV, or by 0.3 for an early metal's d and 0.7 for a metal's p."}, "notes": ["Our DFT code projects the states on free atoms' orbitals, made orthogonal by Löwdin's method, and our own script averages over energy, so counts and shares are approximate.", "A shell's centre is the mean energy of the middle 80% of its filled states, over all its element's atoms, and its marks are the means around their 10% and 90% points. Its count includes its share of the bonds, so a formally empty shell has one too.", "What a shell has below the lowest energy that is counted, as in the 2s bands of N, O and F, is left out, so its count can be short.", "Energies are from the valence-band top, and states are counted down to −12 eV, or −17 for Sn 5s. A shell may have gaps between its marks, so its centre is a mean and needn't be a level. Weight in a distant band can pull a mark far out, and the centre too.", "The shares of the highest filled and the lowest empty state are means over any states that are degenerate with them. Those within 0.3 eV can differ, since a flatter band nearby can outweigh that state.", "The empty d shell of Sr is projected on for the shares, and not for the counts.", "The d shell of Sr is wide enough to take in part of the neighbours' states, so its weight in the filled states can be too high.", "These states are calculated without spin–orbit coupling, which would split Sn 5p.", "The remaining notes are on the crystal's structure and ground state.", "The gap in r²SCAN is typically 20 to 30% too narrow, by our tests."], "caution": "Some of these results are doubtful; see the notes after them.", "structure": {"cell": {"a": 10.135}, "sites": [["Sr", "24d", 0, 0.25, 0.25], ["Sn", "4a", 0, 0, 0], ["O", "8c", 0.25, 0.25, 0.25], ["O", "24e", 0.2105, 0, 0]], "relaxed_in": "r²SCAN", "starting_structure": "a calculated one, made by putting other elements into a structure from the Materials Project or the Crystallography Open Database and relaxing it with the learned potential PET-OMat"}, "values": {"filled_shells": {"Sn 5s": {"electrons_per_atom": 0.8, "centre_eV": -5.11, "lower_mark_eV": -7.4, "upper_mark_eV": -5.1}, "Sn 5p": {"electrons_per_atom": 1.0, "centre_eV": -2.58, "lower_mark_eV": -2.7, "upper_mark_eV": -2.4}, "O 2p": {"electrons_per_atom": 5.3, "centre_eV": -0.91, "lower_mark_eV": -2.4, "upper_mark_eV": -0.2}}, "shares_within_0.3_eV_of_the_valence_band_top_percent": {"O 2p": 93, "Sr 4d": 4, "the rest": 3}, "shares_within_0.3_eV_of_the_conduction_band_bottom_percent": {"Sr 4d": 31, "Sn 5s": 17, "O 2p": 4, "the rest": 47}, "shares_of_the_highest_filled_state_percent": {"O 2p": 95, "Sr 4d": 2, "the rest": 3}, "shares_of_the_lowest_empty_state_percent": {"Sr 4d": 31, "Sn 5s": 17, "O 2p": 1, "the rest": 51}}, "ground_state": {"method": "r²SCAN", "program": "our DFT code", "energy_above_hull_meV_per_atom": 31, "magnetic_order": "none"}, "notes_on_the_results": {"notes": ["The rest of the states lies in shells that aren't named, such as most elements' outer s, or in no orbital, as between the atoms. At the conduction-band bottom it is so large that the named shells are a poor description. Most metals' empty p shells aren't projected on, so their neighbours' counts and shares take in part of that weight."]}, "run_times": {"this_property": ["Our DFT code, r²SCAN single point with density of states, 2 runs (15 atoms, 5×5×5 k-mesh, 10×10×10 k-mesh for the density of states): 5 to 10 s each on 16 vCPUs.", "Of these, the runs added for the analysis of the shells used 2.7 vCPU-minutes.", "Of these, the runs added for the analysis of the band edges used 80 vCPU-seconds."]}}